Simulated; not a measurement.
{"formula": "Zn4SeS3", "space_group": "P-43m", "property": "a dopant's or impurity's charge states, levels and formation energy", "of": {"defect": "Cu on Zn's site"}, "series": ["Guests on Zn's site in Zn4SeS3 (P-43m)", "Cu on Zn's site in different crystals"], "results": {"r²SCAN": {"method": {"name": "r²SCAN supercell at one k-point, searched from several starting structures in PBEsol, corrected for its size, and set against HSE06's band edges", "program": "VASP 6.6.1 for the supercells and the alignment of the band edges, and our DFT code for the host's permittivities, gap in HSE06 and competing phases, with our own scripts for the search, the relaxations and the size correction", "known_error": "As it's run here, against 45 measured levels of 3d metals on a site (19 in Si or Ge), this method was 0.21 eV off on average, or 17% of the gap (101% at worst), and mostly too high, where guessing mid-gap is 24% off. Any that it didn't find in the gap (8) count as at its edge. That missed our pass mark, since it often mistook the change from one guest to another. As it's run here, 30 levels of 3d metals were 0.19 eV from measured ones on average, or 22% of their mean depth, and mostly too high. Any that it didn't find in the gap (1) count as at its edge. The tests of the method as it's run here weren't blind: the calculation, and our rules for which values count, were refined after results on those cases had been seen, though nothing was fitted to them. With earlier builds and no larger supercell, a blind test passed our mark on 28 levels of Ti to Cu, nearly all in tetrahedral semiconductors, whose depths were 0.18 eV from measured ones on average (21% of the mean depth), though both in gaps of over 3.5 eV were 0.8 eV too high. Formation energies were checked only for 8 interstitial 3d metals in Si, and were 0.43 eV (16%) from measured ones on average, and mostly too low.", "formation_energies": "They are VASP's, all raised by 0.03 eV, which is our DFT code's difference from it on single points at a charge of −1, each with its own elements. That is because VASP's PAW files here are lighter."}, "values": {"host_band_gap_in_HSE06_eV": 3.03, "stable_charges": [0, -1], "further_charges_may_be_stable": true, "transition_levels": [{"charges": "0/-1", "above_valence_band_eV": 1.04, "below_conduction_band_eV": 2.0}], "formation_energy_with_fermi_level_at_valence_band_top_eV": {"0": 0.68, "-1": 1.72}, "formation_energy_with_fermi_level_in_mid_gap_eV": null, "growth_for_these_energies": {"favours_the_defect": "most", "chemical_potentials_from_elements_at_0_K_eV": {"Cu": -0.15, "Zn": -1.44}, "in_equilibrium_with": ["the phases into which the crystal would decompose, in its place", "solid CuSe from our own calculations", "solid ZnSe from the Materials Project"]}, "unpaired_electrons": {"0": 1, "-1": 0}, "capture_of_a_carrier": {"charge_before": 0, "captures": "electron", "zero_phonon_line_eV": 2.0, "relaxation_energy_eV": 0.2, "mean_phonon_energy_meV": 30, "huang_rhys_factor": 6.7, "classical_barrier_to_nonradiative_capture_eV": 4.08, "emission_peak_if_radiative_eV": 1.8, "emission_width_at_300_K_eV": 0.25}}, "bader_charges": {"method": "Bader's partition of r²SCAN's density in our DFT code, on VASP's structures and spins, in units of e. They are usually much smaller than formal charges.", "by_the_cell's_charge": {"+1": {"guest": 0.72, "atom_that_it_replaces": 0.93, "nearest_neighbours": [{"element": "Se", "count": 1, "mean_charge": -0.65, "in_the_perfect_crystal": -0.84}, {"element": "S", "count": 3, "mean_charge": -0.86, "in_the_perfect_crystal": -0.97}]}, "0": {"guest": 0.67, "atom_that_it_replaces": 0.93, "nearest_neighbours": [{"element": "Se", "count": 1, "mean_charge": -0.7, "in_the_perfect_crystal": -0.84}, {"element": "S", "count": 3, "mean_charge": -0.93, "in_the_perfect_crystal": -0.97}]}, "−1": {"guest": 0.49, "atom_that_it_replaces": 0.93, "nearest_neighbours": [{"element": "Se", "count": 1, "mean_charge": -0.83, "in_the_perfect_crystal": -0.84}, {"element": "S", "count": 3, "mean_charge": -0.96, "in_the_perfect_crystal": -0.97}]}}}, "second_code": {"method": "Our DFT code repeated the stable states in r²SCAN as single points on VASP's structures and spins, with its own PAW files and its own energies of the elements. It then searched each for a lower electronic state, with the spin free and the atoms held. The structures, the band edges, any change in a larger supercell and any hydrogen-like estimate are taken from the first calculation, so those aren't checked.", "levels_above_valence_band": {"(0/−1)": {"VASP_eV": 1.04, "dft_eV": 1.07, "difference_as_percent_of_the_gap": 0.9}}, "search_by_charge": {"+1": "It found no state more than 0.05 eV lower.", "0": "It found no state more than 0.05 eV lower.", "−1": "It found no state more than 0.05 eV lower."}}, "g0w0": {"method": "Our DFT code ran G₀W₀ from r²SCAN, without spin–orbit coupling, on the host's own cell, with a k-mesh of 3×3×3, and on the defect's closed shells, with the supercell's 48 sites and one k-point. A closed shell's quasiparticle gives the level with the atoms held, and our own code corrects that for the cell's size, taking its charge as a point. VASP's energy of the relaxation that follows is added where an electron leaves, and subtracted where one arrives. A level that takes several electrons at once is the mean of its steps. These levels weren't converged in the cell's size or checked against measurements, and a d or f level can depend strongly on the functional from which G₀W₀ starts.", "host's_gap_eV": 3.4, "levels": {"(0/−1)": {"r²SCAN's_level_as_percent_of_HSE06's_gap": 34, "G₀W₀'s_level_above_its_valence_band_eV": 1.32, "as_percent_of_its_gap": 39, "steps": [{"from_charge": -1, "to_charge": 0, "G₀W₀'s_level_with_the_atoms_held_eV": 1.12, "r²SCAN's_relaxation_energy_eV": 0.2}]}}}}, "HSE06": {"method": {"name": "HSE06 supercell at one k-point, with the atoms relaxed from where r²SCAN left them after a search in PBEsol, and corrected for its size", "program": "Our DFT code, after the semilocal runs in VASP 6.6.1, with our own scripts for the search, the relaxations and the size correction", "known_error": "As it's run here, against 45 measured levels of 3d metals on a site (19 in Si or Ge), this method was 0.18 eV off on average, or 16% of the gap (101% at worst), where guessing mid-gap is 24% off. Any that it didn't find in the gap (7) count as at its edge. That missed our pass mark, since it often mistook the change from one guest to another. As it's run here, 30 levels of 3d metals were 0.18 eV from measured ones on average, or 21% of their mean depth. Any that it didn't find in the gap (5) count as at its edge. The tests of the method as it's run here weren't blind: the calculation, and our rules for which values count, were refined after results on those cases had been seen, though nothing was fitted to them."}, "values": {"host_band_gap_eV": 3.03, "stable_charges": [0, -1], "further_charges_may_be_stable": true, "transition_levels": [{"charges": "0/-1", "above_valence_band_eV": 0.96, "below_conduction_band_eV": 2.07}], "capture_of_a_carrier": {"charge_before": 0, "captures": "electron", "zero_phonon_line_eV": 2.07, "relaxation_energy_eV": 0.25, "mean_phonon_energy_meV": 29, "huang_rhys_factor": 8.5, "classical_barrier_to_nonradiative_capture_eV": 3.36, "emission_peak_if_radiative_eV": 1.82, "emission_width_at_300_K_eV": 0.28}}}, "DD-RSH-CAM": {"method": {"name": "DD-RSH-CAM supercell at one k-point, with the atoms relaxed from where r²SCAN left them after a search in PBEsol, and corrected for its size", "program": "Our DFT code, after the semilocal runs in VASP 6.6.1, with our own scripts for the search, the relaxations and the size correction", "known_error": "As it's run here, against 42 measured levels of 3d metals on a site (19 in Si or Ge), this method was 0.23 eV off on average, or 19% of the gap (89% at worst), where guessing mid-gap is 24% off. Any that it didn't find in the gap (7) count as at its edge. That missed our pass mark, since it often mistook the change from one guest to another. It gave no value for 3 more. As it's run here, 27 levels of 3d metals were 0.44 eV from measured ones on average, or 51% of their mean depth. We count that as a miss. Any that it didn't find in the gap (7) count as at its edge. It gave no value for 3 more, which may be the harder ones. The tests of the method as it's run here weren't blind: the calculation, and our rules for which values count, were refined after results on those cases had been seen, though nothing was fitted to them."}, "values": {"host_band_gap_eV": 3.71, "stable_charges": [0, -1], "further_charges_may_be_stable": true, "transition_levels": [{"charges": "0/-1", "above_valence_band_eV": 2.11, "below_conduction_band_eV": 1.6}], "capture_of_a_carrier": {"charge_before": -1, "captures": "hole", "zero_phonon_line_eV": 2.11, "relaxation_energy_eV": 0.27, "mean_phonon_energy_meV": 30, "huang_rhys_factor": 8.8, "classical_barrier_to_nonradiative_capture_eV": 3.21, "emission_peak_if_radiative_eV": 1.84, "emission_width_at_300_K_eV": 0.29}}}}, "agreement": "The functionals r²SCAN, HSE06 and DD-RSH-CAM agree that this defect can turn negative (an acceptor level), and that it is stable at a charge of 0 and −1. A level counts here however deep it is, and needn't dope the crystal. Further charges may be stable in each. The one level that can be compared is (0/−1): r²SCAN, HSE06 and DD-RSH-CAM put it 34%, 32% and 57% of the way up their gaps, and differ by 25% of the gap. These results aren't independent: the hybrids start from r²SCAN's structures and spins, or from each other's, and try no other charge, and r²SCAN takes HSE06's band edges.", "explaining_quantities": {"about": "These are for the first supercell, and the charges that came out stable, except those whose energy is only an estimate. Each functional relaxes from the last one's structure, and stops once it's predicted to gain under 8 meV more (16 in r²SCAN, after its first step), so distances may be a few hundredths of an Å off its own minimum, or still the last one's. One k-point can split bonds that should be equal, by as much as 6% for a soft centre in a narrow gap, and so a splitting of that size doesn't show a real distortion. A guest's move off its site may be false too. Orbitals are Kohn–Sham ones at the supercell's one k-point, which misses the band edges, and count from that functional's own valence-band top with no correction for the cell's charge, so they aren't transition levels. The nearest atoms needn't all be bonded.", "host_band_edges_on_r²SCAN's_structure_with_the_mean_potentials_aligned": {"r²SCAN": {"valence_band_top_eV": 0.0, "conduction_band_bottom_eV": 2.4}, "HSE06": {"valence_band_top_eV": -0.42, "conduction_band_bottom_eV": 2.62}}, "host_static_permittivity_in_r²SCAN_principal_values": [8.8, 8.8, 8.8], "r²SCAN": {"moments_and_shares": "within VASP's atomic spheres", "nearest_atoms_of_the_replaced_atom_Å": {"S": [2.34, 2.34, 2.34], "Se": [2.42]}, "by_charge": {"+1": {"is_settled": false, "no_atom_moved_in_this_functional": true, "nearest_atoms_Å": {"S": [2.26, 2.27, 2.3], "Se": [2.42]}, "guest_off_its_site_Å": 0.12, "largest_move_of_a_host_atom_Å": 0.11, "the_cell's_moment_μB": 2, "moment_on_the_guest_μB": 0.49, "highest_filled_orbital": {"eV": -0.42, "percent_on_the_guest": 16}, "lowest_empty_orbital": {"eV": -0.22, "percent_on_the_guest": 31}}, "0": {"no_atom_moved_in_this_functional": true, "nearest_atoms_Å": {"S": [2.28, 2.29, 2.3], "Se": [2.41]}, "guest_off_its_site_Å": 0.1, "largest_move_of_a_host_atom_Å": 0.11, "the_cell's_moment_μB": 1, "moment_on_the_guest_μB": 0.39, "highest_filled_orbital": {"eV": -0.12, "percent_on_the_guest": 40}, "lowest_empty_orbital": {"eV": 0.2, "percent_on_the_guest": 49}}, "-1": {"no_atom_moved_in_this_functional": true, "nearest_atoms_Å": {"S": [2.28, 2.29, 2.29], "Se": [2.42]}, "guest_off_its_site_Å": 0.09, "largest_move_of_a_host_atom_Å": 0.09, "the_cell's_moment_μB": 0, "highest_filled_orbital": {"eV": 0.79, "percent_on_the_guest": 69}, "lowest_empty_orbital": {"eV": 3.81, "percent_on_the_guest": 1}}}}, "HSE06": {"moments_and_shares": "Hirshfeld's and Voronoi's, in our DFT code", "nearest_atoms_of_the_replaced_atom_Å": {"S": [2.34, 2.34, 2.34], "Se": [2.42]}, "by_charge": {"0": {"nearest_atoms_Å": {"S": [2.31, 2.31, 2.34], "Se": [2.39]}, "guest_off_its_site_Å": 0.07, "largest_move_of_a_host_atom_Å": 0.11, "the_cell's_moment_μB": 1, "moment_on_the_guest_μB": 0.53, "highest_filled_orbital": {"eV": -0.37, "percent_on_the_guest": 9}, "lowest_empty_orbital": {"eV": 1.05, "percent_on_the_guest": 50}}, "-1": {"nearest_atoms_Å": {"S": [2.31, 2.31, 2.32], "Se": [2.45]}, "guest_off_its_site_Å": 0.08, "largest_move_of_a_host_atom_Å": 0.06, "the_cell's_moment_μB": 0, "highest_filled_orbital": {"eV": 0.49, "percent_on_the_guest": 43}, "lowest_empty_orbital": {"eV": 4.5, "percent_on_the_guest": 0}}}}, "DD-RSH-CAM": {"moments_and_shares": "Hirshfeld's and Voronoi's, in our DFT code", "nearest_atoms_of_the_replaced_atom_Å": {"S": [2.34, 2.34, 2.34], "Se": [2.42]}, "by_charge": {"0": {"nearest_atoms_Å": {"S": [2.33, 2.33, 2.37], "Se": [2.4]}, "guest_off_its_site_Å": 0.03, "largest_move_of_a_host_atom_Å": 0.06, "the_cell's_moment_μB": 1, "moment_on_the_guest_μB": 0.89, "highest_filled_orbital": {"eV": -0.46, "percent_on_the_guest": 2}, "lowest_empty_orbital": {"eV": 3.86, "percent_on_the_guest": 73}}, "-1": {"nearest_atoms_Å": {"S": [2.32, 2.33, 2.33], "Se": [2.46]}, "guest_off_its_site_Å": 0.08, "largest_move_of_a_host_atom_Å": 0.06, "the_cell's_moment_μB": 0, "highest_filled_orbital": {"eV": 0.29, "percent_on_the_guest": 26}, "lowest_empty_orbital": {"eV": 5.16, "percent_on_the_guest": 0}}}}}, "structure": {"host": {"relaxed_in": "r²SCAN", "relaxed_by": "our DFT code", "cell": {"a": 5.459}, "sites": [["Zn", "4e", 0.2564, 0.2564, 0.2564], ["Se", "1a", 0, 0, 0], ["S", "3c", 0, 0.5, 0.5]], "starting_structure": "an ordered model of a disordered alloy, made by putting other elements into a structure from the Materials Project or the Crystallography Open Database and relaxing it with the learned potential PET-OMat"}, "defect_in_r²SCAN": {"supercell_vectors_Å": [[-5.459, -5.459, 5.459], [-5.459, 5.459, 5.459], [-5.459, 0.0, -10.918]], "the_16_nearest_atoms_from_the_guest_by_charge_Å": {"+1, not settled": [["S", -1.45, 1.17, 1.27], ["S", 1.31, 1.16, -1.44], ["S", 1.28, -1.46, 1.23], ["Se", -1.37, -1.43, -1.38], ["Zn", -0.02, 2.52, 2.6], ["Zn", 2.63, 2.53, -0.03], ["Zn", 2.63, -0.09, 2.6], ["Zn", -0.03, 2.53, -2.84], ["Zn", -2.84, 2.55, -0.05], ["Zn", -0.02, -2.88, 2.59], ["Zn", -2.85, -0.1, 2.64], ["Zn", 2.64, -2.89, -0.05], ["Zn", 2.66, -0.1, -2.87], ["Zn", -2.83, -0.08, -2.84], ["Zn", -2.81, -2.88, -0.03], ["Zn", 0.0, -2.87, -2.83]], "0": [["S", -1.47, 1.22, 1.25], ["S", 1.25, 1.22, -1.47], ["S", 1.26, -1.46, 1.25], ["Se", -1.39, -1.38, -1.4], ["Zn", -0.07, 2.56, 2.58], ["Zn", 2.58, 2.56, -0.07], ["Zn", 2.59, -0.08, 2.59], ["Zn", -2.85, 2.59, -0.04], ["Zn", -0.04, 2.59, -2.85], ["Zn", -0.03, -2.85, 2.6], ["Zn", 2.6, -2.85, -0.03], ["Zn", -2.85, -0.05, 2.61], ["Zn", 2.61, -0.05, -2.86], ["Zn", -2.82, -2.83, -0.03], ["Zn", -0.03, -2.83, -2.82], ["Zn", -2.84, -0.04, -2.84]], "-1": [["S", -1.43, 1.26, 1.26], ["S", 1.26, 1.26, -1.43], ["S", 1.26, -1.44, 1.26], ["Se", -1.39, -1.41, -1.4], ["Zn", 2.59, -0.08, 2.58], ["Zn", -0.08, 2.59, 2.59], ["Zn", 2.59, 2.59, -0.09], ["Zn", -2.82, -0.02, 2.59], ["Zn", -0.02, -2.83, 2.58], ["Zn", -2.82, 2.59, -0.01], ["Zn", 2.59, -2.83, -0.03], ["Zn", 0.0, 2.59, -2.83], ["Zn", 2.6, -0.02, -2.83], ["Zn", -2.81, -0.09, -2.82], ["Zn", -2.81, -2.82, -0.08], ["Zn", -0.07, -2.82, -2.81]]}}}, "notes": {"on all the methods": ["Charges from +3 to −2 were calculated, in a supercell of 48 atoms whose images lie 9.5 Å apart. There, at one mean-value k-point, away from Γ, VASP relaxed 46 defect structures with PBEsol, and then, with r²SCAN, the best at each charge that the defect held. A relaxation stops, often at its first step in the second functional, once it is predicted to gain under 4 meV more in the first or 8 meV in the second (16 after its first step), and that gain is counted. One that runs out of steps may have up to 50 meV left. The size correction (after Kumagai and Oba) uses a static permittivity of 8.8. Of the structures in PBEsol, 12 began from random distortions, at charges of +1, 0 and −1. Where PBEsol left other forms near the best there, the lowest few were relaxed in r²SCAN too. Last, three in PBEsol began from the best structure of a nearby charge. That stage found no clearly lower state that is counted.", "With r²SCAN, VASP also ran the states that are stable or nearly so in a larger supercell, of 96 atoms whose images lie 13.4 Å apart, but at a charge of +1, a carrier that was held in the first cell didn't stay localised there by our test, which can be too strict. So they all keep the first cell's energies, of which that state's is less sure than usual.", "Only the nearest neighbours are listed, so longer bonds may be left out.", "Every value leaves out spin–orbit coupling, which in r²SCAN narrows the host's gap by 0.05 eV (2%).", "The host was relaxed with its symmetry kept. On a coarser k-mesh that both codes took, VASP's gap with the supercell's PAW files differs from our DFT code's in HSE06 by −0.020 eV (−0.7%), and in DD-RSH-CAM by −0.018 eV (−0.5%).", "DD-RSH-CAM's share of exact exchange comes from the electronic permittivity in r²SCAN, and wasn't made self-consistent. Fitted to the screening in the random-phase approximation on r²SCAN's bands, its inverse range is 1.28 Å⁻¹.", "The search can still miss a lower structure. In 91 settled defects of a random sample, twelve further random starting structures at each charge that they held lowered the least energy at some Fermi level by over 0.1 eV in 11, in r²SCAN's first supercell. The median of those falls was 0.4 eV (17% of the gap), and the largest 1.9 eV. Counting unstable charges too, 27 of 424 states fell by over 0.1 eV. This record's values include no such further random structures.", "To scale any error here, 0.1 eV is 3.3% of this crystal's gap in HSE06. The tests and other runs of ours that the methods' notes cite mostly used earlier builds of the programs."], "on r²SCAN": ["Aligned by the mean electrostatic potential, HSE06's valence-band top lies 0.42 eV below r²SCAN's, and its conduction-band bottom 0.22 eV above r²SCAN's, whose gap is 2.40 eV with the supercell's settings. Unless it is said below, a deep level stays put while those edges move, so its depth changes by that edge's shift.", "At a charge of −1, it has 3 S at 2.29 Å and 1 Se at 2.42 Å, where Zn had 3 S at 2.34 Å and 1 Se at 2.42 Å. At a charge of 0, with one unpaired electron and 69% of the atoms' spin on one Cu and one Se, it has 3 S at 2.29 Å and 1 Se at 2.41 Å, where Zn had 3 S at 2.34 Å and 1 Se at 2.42 Å. At a charge of +1, with two unpaired electrons and 45% of the atoms' spin on one Cu and one Se, it has 3 S at 2.26 to 2.30 Å and 1 Se at 2.42 Å, where Zn had 3 S at 2.34 Å and 1 Se at 2.42 Å.", "These energies put the crystal 8 meV per atom above its competing phases of other formulas, which is within the functional's error, so it is taken as level with them, which narrows the chemical potentials' range or fixes them.", "At a charge of 0 the defect can capture an electron from the conduction-band bottom, which frees 2.00 eV. The atoms then move, by 1.4 amu^½ Å in mass-weighted distance, and give 0.20 eV to phonons, so the emission peaks at 1.80 eV. Of that relaxation, 0.10 eV is the correction for the cell's size, mostly for the ions' polarisation beyond it. The motion and its forces are only those within the cell. By the forces that set off that motion, the phonons' mean energy is 30 meV, and so the Huang–Rhys factor is 6.7. That makes the band 0.18 eV wide at half its height in the cold, and 0.25 eV at 300 K. The two states' parabolas cross 4.1 eV up, which is the classical barrier to capture without light. Any error in HSE06's gap passes into these energies. Stiff modes rule the phonons' mean energy, so the Huang–Rhys factor is a lower bound. This isn't the light of a transition within Cu's own d or f shells, which wasn't calculated. In our tests of an earlier version of this method in GaN, emission peaks were 0.15 to 0.9 eV too low, or 4 to 26% of its gap.", "Where Cu has a partly filled d or f shell, its levels are less sure, since r²SCAN misplaces such a shell. At a charge of +3 a state with two unpaired electrons lay lowest in PBEsol, but had some of its charge in a band. So the one that was kept, with no unpaired electrons, may be an excited state, and that charge more stable than it seems. The search stops at a charge of −2, though the defect may have room for more electrons. So a level may be missing, and the formation energy too high where the Fermi level is high. Runs beyond it were made, but some didn't settle or moved atoms too far out for this cell.", "The energy at a charge of +1 turns on whether one of its orbitals shifts with a band edge from r²SCAN to HSE06, so neither that nor its levels are settled. Whether a charge more positive than 0 is stable isn't known, since that turns on an energy that this method can't give.", "These numbers aren't settled, and are only for information. With the Fermi level at the valence-band top, the formation energy came out at 1.81 eV at a charge of +2 and 0.58 eV at +1. Counted from the valence-band top, the runs put the level (+1/0) at 0.10 eV. In mid-gap the formation energy came out at 0.20 eV.", "With the Fermi level at the valence-band top, the formation energy is 6.36 eV at a charge of −2. By these runs that charge is never stable, and in a larger cell the defect may not keep it.", "No formation energy is given at a charge of +3, where the spin that lay lowest in PBEsol had some of its charge in a band, so that the one that was kept may be an excited state.", "With the Fermi level less than 1.32 eV below the conduction-band bottom its energy is below zero, so it would form until it had pushed the Fermi level back.", "HSE06 often makes so wide a gap too narrow, by a few tenths of an eV or, in the widest, by over 2 eV, so levels may lie further from one edge or both than is given, and one just inside the true gap may be missed. The edges' error also passes into the formation energies of charged states, and of those with a shallow or localised carrier.", "The chemical potentials rest on energies at 0 K in r²SCAN, by our DFT code, of the elements, the host and any competing phases, each relaxed within its symmetry and searched for lower magnetic states in small cells. Those phases were picked from lists of known and predicted crystals by earlier calculations and learned potentials' estimates, so one may have been missed. Unmeasured cells that seem to be only the host with a little of the guest weren't counted.", "The formation energy depends only on the difference between the two chemical potentials, and other pairs may give the same."], "on HSE06": ["Our DFT code then relaxed the perfect cell and nine of the defect's structures in HSE06, on the same lattice. The perfect cell's atoms hardly moved. The valence-band top and the gap of 3.03 eV are HSE06's by our DFT code for the crystal's own cell, whose atoms were relaxed likewise, but on a k-mesh and with its symmetry kept. That hardly changed the gap.", "At each structure's end our DFT code searched for a lower electronic state, with the net spin free. The atoms were held in that search, so it can miss a state that is lower only once they have moved. For the states that count it found none more than 0.03 eV lower.", "As the Fermi level rises through the gap, the defect's charge goes from 0 to −1. (0/−1) lies 0.96 eV above the valence-band top and 2.07 eV below the conduction-band bottom. No positive state was found to be stable in the gap (though the crossing (+1/0) lies only 0.29 eV inside the valence band).", "Counting from the valence-band top, the study from r²SCAN's energies, in the same gap, has (+1/0) at 0.10 eV; (0/−1) at 1.04 eV. Not all of that study's levels are settled.", "At a charge of −1, it has 3 S at 2.31 Å and 1 Se at 2.45 Å, where Zn had 3 S at 2.34 Å and 1 Se at 2.42 Å. At a charge of 0, with one unpaired electron and 52% of the atoms' spin on one Cu, it has 3 S at 2.31 to 2.34 Å and 1 Se at 2.39 Å, where Zn had 3 S at 2.34 Å and 1 Se at 2.42 Å.", "The defect's own relaxation in HSE06 gained 0.15 eV at +3, 0.02 eV at +2, 0.02 eV at +1, 0.02 eV at 0, 0.01 eV at −1 and 0.01 eV at −2.", "At a charge of 0 the defect can capture an electron from the conduction-band bottom, which frees 2.07 eV. The atoms then move, by 1.6 amu^½ Å in mass-weighted distance, and give 0.25 eV to phonons, so the emission peaks at 1.82 eV. Of that relaxation, 0.12 eV is the correction for the cell's size, mostly for the ions' polarisation beyond it. The motion and its forces are only those within the cell. By the forces that set off that motion, the phonons' mean energy is 29 meV, and so the Huang–Rhys factor is 8.5. That makes the band 0.20 eV wide at half its height in the cold, and 0.28 eV at 300 K. The two states' parabolas cross 3.4 eV up, which is the classical barrier to capture without light. Any error in HSE06's gap passes into these energies. Stiff modes rule the phonons' mean energy, so the Huang–Rhys factor is a lower bound. This isn't the light of a transition within Cu's own d or f shells, which wasn't calculated. This hybrid's light, as it's calculated here, wasn't checked against measurement.", "Where Cu has a partly filled d or f shell, its levels are less sure, since its starting structures and spins come from semilocal functionals, and a hybrid too can misplace such a shell. The search stops at a charge of −2, though the defect may have room for more electrons. So a level may be missing where the Fermi level is high. Runs beyond it were made, but some didn't settle or moved atoms too far out for this cell.", "HSE06 often makes so wide a gap too narrow, by a few tenths of an eV or, in the widest, by over 2 eV, so levels may lie further from one edge or both than is given, and one just inside the true gap may be missed."], "on DD-RSH-CAM": ["Our DFT code then relaxed the perfect cell and nine of the defect's structures in DD-RSH-CAM, on the same lattice. The perfect cell's atoms hardly moved. The valence-band top and the gap of 3.71 eV are DD-RSH-CAM's by our DFT code for the crystal's own cell, whose atoms were relaxed likewise, but on a k-mesh and with its symmetry kept. That widened the gap by 0.01 eV. DD-RSH-CAM's share of exact exchange falls from 100% at short range to 18% at long range, which is the inverse of the crystal's electronic permittivity, and is half way between at 0.4 Å.", "At each structure's end our DFT code searched for a lower electronic state, with the net spin free. The atoms were held in that search, so it can miss a state that is lower only once they have moved. At a charge of +3 the state that counts is that search's, with two unpaired electrons, and lies 0.57 eV below the state with no net spin from which the search began, which is part of its gain on relaxing.", "As the Fermi level rises through the gap, the defect's charge goes from 0 to −1. (0/−1) lies 2.11 eV above the valence-band top and 1.60 eV below the conduction-band bottom. No positive state was found to be stable in the gap (though the crossing (+1/0) lies only 0.20 eV inside the valence band).", "Counting from the valence-band top, the study from r²SCAN's energies, in HSE06's gap of 3.0 eV, has (+1/0) at 0.10 eV; (0/−1) at 1.04 eV. That puts (+1/0) 2.93 eV and (0/−1) 2.00 eV below HSE06's conduction-band bottom. Not all of that study's levels are settled.", "At a charge of −1, it has 3 S at 2.33 Å and 1 Se at 2.46 Å, where Zn had 3 S at 2.34 Å and 1 Se at 2.42 Å. At a charge of 0, with one unpaired electron and 89% of the atoms' spin on one Cu, it has 3 S at 2.33 to 2.37 Å and 1 Se at 2.40 Å, where Zn had 3 S at 2.34 Å and 1 Se at 2.42 Å.", "The defect's own relaxation in DD-RSH-CAM gained 0.78 eV at +3, 0.08 eV at +2, 0.10 eV at +1, 0.07 eV at 0, 0.02 eV at −1 and 0.04 eV at −2.", "At a charge of −1 the defect can capture a hole from the valence-band top, which frees 2.11 eV. The atoms then move, by 1.6 amu^½ Å in mass-weighted distance, and give 0.27 eV to phonons, so the emission peaks at 1.84 eV. Of that relaxation, 0.14 eV is the correction for the cell's size, mostly for the ions' polarisation beyond it. The motion and its forces are only those within the cell. By the forces that set off that motion, the phonons' mean energy is 30 meV, and so the Huang–Rhys factor is 8.8. That makes the band 0.21 eV wide at half its height in the cold, and 0.29 eV at 300 K. The two states' parabolas cross 3.2 eV up, which is the classical barrier to capture without light. Any error in DD-RSH-CAM's gap passes into these energies. Stiff modes rule the phonons' mean energy, so the Huang–Rhys factor is a lower bound. This isn't the light of a transition within Cu's own d or f shells, which wasn't calculated. This hybrid's light, as it's calculated here, wasn't checked against measurement.", "Where Cu has a partly filled d or f shell, its levels are less sure, since its starting structures and spins come from semilocal functionals, and a hybrid too can misplace such a shell. The search stops at a charge of −2, though the defect may have room for more electrons. So a level may be missing where the Fermi level is high. Runs beyond it were made, but some didn't settle or moved atoms too far out for this cell."]}, "run_times": ["HSE06 single point, with a search for lower states, in our DFT code, 2 runs (48 atoms): 54 to 119 s each on 8 vCPUs (AMD EPYC).", "HSE06 relaxation, with a search for lower states, in our DFT code, 10 runs (48 atoms): 155 to 2,497 s each on 8 vCPUs (AMD EPYC, Intel Xeon).", "HSE06 band edges of the host in our DFT code, 2 runs (8 atoms): 8 to 19 s each on 16 vCPUs (AMD EPYC, Intel Xeon).", "HSE06 relaxation of the host's own cell in our DFT code (8 atoms): 12 s on 8 vCPUs (AMD EPYC).", "DD-RSH-CAM single point, with a search for lower states, in our DFT code, 2 runs (48 atoms): 456 to 2,866 s each on 8 vCPUs (Intel Xeon).", "DD-RSH-CAM relaxation, with a search for lower states, in our DFT code, 11 runs (48 atoms): 435 to 4,073 s each on 8 vCPUs (AMD EPYC, Intel Xeon).", "DD-RSH-CAM band edges of the host in our DFT code, 2 runs (8 atoms): 13 to 25 s each on 16 vCPUs (AMD EPYC, Intel Xeon).", "DD-RSH-CAM relaxation of the host's own cell in our DFT code (8 atoms): 11 s on 8 vCPUs (AMD EPYC).", "HSE06 single point of a reference in our DFT code, 2 runs (1 to 2 atoms): 14 to 20 s each on 8 vCPUs (AMD EPYC).", "r²SCAN single point, with a search for lower states, in our DFT code, 4 runs (48 atoms): 29 to 58 s each on 8 vCPUs (AMD EPYC).", "r²SCAN single point of a reference in our DFT code, 2 runs (1 to 2 atoms): 4 s each on 8 vCPUs (AMD EPYC).", "G₀W₀ of the host in our DFT code (8 atoms): 8 s on 16 vCPUs (AMD EPYC).", "G₀W₀ of a doped supercell in our DFT code (48 atoms): 53 s on 16 vCPUs (AMD EPYC)."]}